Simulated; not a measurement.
{"formula": "C7H5N5", "space_group": "P2_1/m", "property": "spin–orbit splittings at the band edges", "method": {"name": "r²SCAN with spin–orbit coupling", "program": "dft", "known_error": "In our tests on 11 semiconductors with no atom heavier than tellurium, r²SCAN's split-off energies were typically 5% under the measured ones (in Carrier and Wei, arXiv:cond-mat/0403409), while its gaps are usually too narrow, and its spin splittings have had only one test against measurement (Sakano et al., arXiv:1205.3005)."}, "notes": ["The bands, and so the gap, were made self-consistent with spin–orbit coupling, with no atom moved.", "The crystal has an inversion, which with time reversal keeps every level twofold, so no band's spins are split.", "Coordinates of k are in the reciprocal axes of the conventional cell.", "The remaining notes are on the crystal's structure and ground state.", "In a crystal of molecules, the gap in r²SCAN+rVV10 was typically 35 to 45% narrower than by G₀W₀ in our tests."], "structure": {"cell": {"a": 6.898, "b": 6.096, "c": 8.152, "beta": 95.74}, "sites": [["C", "2e", 0.0002, 0.25, 0.1324], ["C", "2e", 0.4415, 0.25, 0.5701], ["C", "2e", 0.4332, 0.25, 0.8668], ["C", "2e", 0.544, 0.25, 0.7293], ["C", "2e", 0.7032, 0.25, 0.0447], ["C", "2e", 0.7459, 0.25, 0.7523], ["C", "2e", 0.8825, 0.25, 0.6241], ["H", "2e", 0.1328, 0.25, 0.2157], ["H", "2e", 0.2754, 0.25, 0.8462], ["H", "2e", 0.8056, 0.25, 0.5008], ["H", "4f", 0.0225, 0.6061, 0.3606], ["N", "2e", 0.0087, 0.25, 0.9703], ["N", "2e", 0.3468, 0.25, 0.4447], ["N", "2e", 0.509, 0.25, 0.0213], ["N", "2e", 0.8183, 0.25, 0.9127], ["N", "2e", 0.8204, 0.25, 0.1845]], "relaxed_in": "r²SCAN+rVV10", "starting_structure": "a measured one from the Crystallography Open Database"}, "values": {"r²SCAN_gap_without_the_coupling_eV": 3.57, "r²SCAN_gap_with_the_coupling_eV": 3.57, "valence_top_at": "zone-boundary point k = (0.5, 0, −0.5)", "conduction_bottom_at": "near k = (0, 0.25, 0)", "valence_spin_splitting_meV": 0, "valence_spin_splitting_coefficient_α_eV_Å": 0, "conduction_spin_splitting_meV": 0, "conduction_spin_splitting_coefficient_α_eV_Å": 0}, "ground_state": {"method": "r²SCAN+rVV10", "program": "dft", "energy_above_hull_meV_per_atom": 272, "magnetic_order": "none"}, "notes_on_the_results": {"notes": ["Without the coupling, neither edge is a threefold level that lies clear of the other bands, so no split-off energy is given.", "The remaining notes are on the crystal's structure and ground state.", "Its volume ends 8% smaller than in the measured structure from which it began. The calculation leaves out thermal and zero-point expansion."]}, "run_times": {"this_property": ["r²SCAN single point (34 atoms, 36 k-points): 11 s on 4 vCPUs (Intel Xeon).", "r²SCAN single point (34 atoms, 120 k-points): 10 s on 16 vCPUs (AMD EPYC).", "r²SCAN single point with band energies, 2 runs (34 atoms, 36 k-points): 5 s (bands at 25 k-points) and 11 s (bands at 85 k-points) on 16 vCPUs (AMD EPYC).", "r²SCAN+SOC single point with band energies (34 atoms, 36 k-points, with a search for the band edges over many further k-points): 13 s on 16 vCPUs (AMD EPYC).", "Together these used 11 vCPU-minutes."]}}